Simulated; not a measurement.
{"formula": "Nd10Au3As8O10", "space_group": "I4/m", "property": "plasma frequency and Fermi velocity", "method": {"name": "r²SCAN", "program": "Our DFT code and BoltzTraP2 26.3.1", "known_error": "In our tests on 28 metals, its plasma frequencies missed the measured ones by 13% in the median and were mostly too high, most of all in the magnets Fe and FeSn, at 1.7 and 2.6 times the measured."}, "notes": ["BoltzTraP2 interpolated the bands from 376 irreducible k-points. The sums over the Fermi surface are at 300 K, without spin–orbit coupling. The plasma frequency is Drude's, unscreened. All electrons are taken to have one mean free path λ, which isn't calculated. Correlations that make electrons heavier are left out.", "The remaining notes are on the crystal's structure and ground state.", "Nd is calculated as trivalent, with its 4f electrons held in the core, so their moment and levels are left out. Its PAW file is pslibrary's, regenerated with an added f projector that was set by agreement with VASP.", "The ground state's values with spin–orbit coupling are our DFT code's without it, plus the changes that VASP finds in r²SCAN, since our DFT code can't add it with our PAW files that hold 4f electrons in the core."], "caution": "Some of these results are doubtful; see the notes after them.", "structure": {"cell": {"a": 9.225, "c": 14.69}, "sites": [["Nd", "4e", 0, 0, 0.3388], ["Nd", "16i", 0.099, 0.2945, 0.1751], ["Au", "2a", 0, 0, 0], ["Au", "4c", 0, 0.5, 0], ["As", "8h", 0.1284, 0.7523, 0], ["As", "8h", 0.2633, 0.4042, 0], ["O", "4d", 0, 0.5, 0.25], ["O", "16i", 0.1007, 0.803, 0.2549]], "relaxed_in": "r²SCAN", "starting_structure": "a calculated one from the Materials Project"}, "values": {"plasma_frequency_eV": 2.75, "rms_fermi_velocity_1e5_m_per_s": 10.8, "resistivity_times_mean_free_path_1e-16_ohm_m2": 70.0, "lowest_plasma_frequency_eV": 0.13, "highest_plasma_frequency_eV": 3.37, "resistivity_times_mean_free_path_along_best_axis_1e-16_ohm_m2": 46.7, "resistivity_times_mean_free_path_along_worst_axis_1e-16_ohm_m2": null}, "ground_state": {"method": "r²SCAN", "program": "our DFT code", "energy_above_hull_meV_per_atom": 0, "magnetic_order_without_4f_moments": "none"}, "notes_on_the_results": {"notes": ["The plasma frequency is 3.37 eV in the ab plane and 0.13 along c, with a root mean square of 2.75. On their own k-mesh, these sums have 0.050 states per eV and atom at the Fermi level.", "The resistivity times λ is 46.7 × 10⁻¹⁶ Ω m² in the ab plane and 31000 along c, with a harmonic mean of 70.0. A product of over 999 isn't given as a value, since it is only rough, and the k-mesh's noise can make it far too low.", "A plasma frequency under 0.2 eV may be mostly the k-mesh's noise."]}, "run_times": {"this_property": ["Our DFT code, r²SCAN single point with band energies, 7 runs (31 atoms, 75 k-points): from 16 s (bands at 21 k-points) to 6.5 min (bands at 320 k-points) on 16 vCPUs, summing to 19 min.", "BoltzTraP2, band interpolation and Boltzmann transport, 4 runs (31 atoms, 3 bands): from 2 s (52 irreducible k-points) to 3 s (376 irreducible k-points) on 4 vCPUs (Intel Xeon), summing to 10 s.", "Together these used 5.1 vCPU-hours."]}}